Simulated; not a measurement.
{"formula": "Sb3AsTe6", "space_group": "P2_1/m", "property": "Seebeck coefficient against doping and temperature", "of": {"carriers": "holes"}, "method": {"name": "Boltzmann equation at a constant relaxation time, on HSE06's bands with spin–orbit coupling, as our own script fitted them to its levels and r²SCAN's", "program": "The DFT code and BoltzTraP2 26.3.1", "known_error": "In our tests on five undoped semimetals at 300 K, it had the wrong sign in two, and missed the measured coefficients by 8 to 79 μV/K, while it gave another, Fe₂VAl, a false gap of about 1 eV. In later tests with the DFT code on ScAs and WSi₂, whose bands overlap by over 1 eV, it had the right signs, and missed their small coefficients by up to 7 μV/K. In our tests on 16 doped crystals with gaps under 1 eV in r²SCAN, it missed 66 measured coefficients by 20 μV/K in the median, and nine in ten by under 70. Our checks add no k-points between the lines that a note describes, so a value can occasionally be off by several times what they show, above all where many bands cross near an edge, as in a supercell."}, "notes": ["The undoped values hang on the gap, and the coefficient above all on the assumption that electrons and holes have the same relaxation time. At 300 K they hold only for a perfect crystal, since a real one's defects can outnumber so few carriers.", "Each mass is that of one parabolic band with as many holes and the same conductivity or Seebeck coefficient. Those are of the holes alone, and count the undoped crystal's own among them.", "The values without an axis are for grains of all orientations side by side. In so low a symmetry the axes are the conductivity's principal ones, which are found anew at each doping and temperature.", "While one sign of carrier conducts, the coefficient depends on how the relaxation time changes with energy, and not on its length. The second set of values has scattering in proportion to the density of states, which in doped crystals missed measurements by more, nearly always falling short, and sometimes had the wrong sign.", "The highest power factor is sought among the dopings of 10¹⁷ to 10²¹ per cm³ that give the coefficient the carriers' own sign, and leave the Fermi level within 0.5 eV of the gap.", "Doping only moves the Fermi level in the static crystal's bands, which is crude at 10²¹ per cm³. Phonon drag and polarons are left out, and whether the crystal can be so doped or so heated isn't calculated.", "The remaining notes are on the crystal's structure and ground state.", "Without spin–orbit coupling, a narrow gap in r²SCAN+rVV10 of a compound of Sb, Te, Hg or Tl can be too wide as well as too narrow."], "caution": "Some of these results are doubtful; see the notes after them.", "values": {"net_doping_per_cm3": [1e+18, 1e+19, 1e+20, 1e+21], "seebeck_coefficient_microvolt_per_K": {"300 K": [516, 363, 170, 37], "600 K": [-162, null, 230, 71], "900 K": [-133, null, 178, 97]}, "seebeck_coefficient_with_scattering_by_density_of_states_microvolt_per_K": {"300 K": [null, 316, 132, 36], "600 K": [-253, -257, 145, 56], "900 K": [-172, -182, null, 70]}, "seebeck_coefficient_by_axis_microvolt_per_K": {"best conducting": {"300 K": [513, 383, 193, 51], "600 K": [-196, 57, 255, 88], "900 K": [-143, -110, 188, 113]}, "second": {"300 K": [521, 341, 147, null], "600 K": [null, null, null, null], "900 K": [-144, null, null, null]}, "third": {"300 K": [null, null, null, null], "600 K": [null, null, null, null], "900 K": [null, null, null, null]}}, "conductivity_over_relaxation_time_1e18_per_ohm_m_s": {"300 K": [0.035, 0.34, 3.0, 14], "600 K": [0.51, 0.43, 2.2, null], "900 K": [1.9, 1.7, 2.2, null]}, "conductivity_over_relaxation_time_by_axis_1e18_per_ohm_m_s": {"best conducting": {"300 K": [0.044, 0.42, 4.0, 28], "600 K": [0.96, 0.73, 3.4, 29], "900 K": [3.6, 3.2, 3.8, 28]}, "second": {"300 K": [0.041, 0.39, 3.3, null], "600 K": [0.41, 0.35, null, null], "900 K": [1.4, 1.3, null, null]}, "third": {"300 K": [null, null, null, null], "600 K": [0.16, 0.21, null, null], "900 K": [0.56, 0.56, null, null]}}, "undoped_seebeck_coefficient_microvolt_per_K": {"300 K": -315, "600 K": -183, "900 K": -136}, "undoped_seebeck_coefficient_with_scattering_by_density_of_states_microvolt_per_K": {"300 K": -465, "600 K": -246, "900 K": -171}, "undoped_seebeck_coefficient_by_axis_microvolt_per_K": {"best conducting": {"300 K": -391, "600 K": -213, "900 K": -146}, "second": {"300 K": -308, "600 K": -191, "900 K": -147}, "third": {"300 K": null, "600 K": null, "900 K": null}}, "undoped_conductivity_over_relaxation_time_1e18_per_ohm_m_s": {"300 K": 0.016, "600 K": 0.55, "900 K": 1.9}, "undoped_conductivity_over_relaxation_time_by_axis_1e18_per_ohm_m_s": {"best conducting": {"300 K": 0.029, "600 K": 1.0, "900 K": 3.7}, "second": {"300 K": 0.014, "600 K": 0.44, "900 K": 1.4}, "third": {"300 K": 0.0065, "600 K": 0.16, "900 K": 0.56}}, "undoped_carriers_of_each_sign_per_cm3": {"300 K": 8.8e+16, "600 K": 4e+18, "900 K": 1.9e+19}, "fermi_level_below_the_valence_band_top_eV": {"300 K": [-0.11, -0.05, 0.02, 0.16], "600 K": [-0.2, -0.16, -0.04, 0.16], "900 K": [-0.23, -0.21, -0.1, 0.15]}, "conductivity_mass_in_electron_masses": {"300 K": [0.83, 0.84, 0.92, 2.0], "600 K": [1.2, 1.2, 1.3, null], "900 K": [1.5, 1.5, 1.6, null]}, "seebeck_mass_in_electron_masses": {"300 K": [1.7, 1.7, 1.6, 1.2], "600 K": [1.5, null, 1.4, 1.2], "900 K": [1.3, null, 1.3, 1.2]}, "highest_power_factor_over_relaxation_time_1e10_W_per_m_K2_s": {"300 K": 8.8, "600 K": null, "900 K": null}, "doping_at_that_power_factor_per_cm3": {"300 K": 9e+19, "600 K": null, "900 K": null}, "seebeck_coefficient_at_that_power_factor_microvolt_per_K": {"300 K": 179, "600 K": null, "900 K": null}, "gap_of_these_bands_eV": 0.28}, "structure": {"cell": {"a": 13.157, "b": 4.196, "c": 13.163, "beta": 112.34}, "sites": [["Sb", "2e", 0.0626, 0.25, 0.3101], ["Sb", "2e", 0.4157, 0.25, 0.8566], ["Sb", "2e", 0.6474, 0.25, 0.5666], ["As", "2e", 0.8007, 0.25, 0.0378], ["Te", "2e", 0.0518, 0.25, 0.9119], ["Te", "2e", 0.249, 0.25, 0.2529], ["Te", "2e", 0.399, 0.25, 0.0683], ["Te", "2e", 0.4418, 0.25, 0.6136], ["Te", "2e", 0.768, 0.25, 0.2225], ["Te", "2e", 0.8678, 0.25, 0.5258]], "relaxed_in": "r²SCAN+rVV10", "starting_structure": "a calculated one from the Alexandria database"}, "ground_state": {"method": "r²SCAN+rVV10", "program": "dft", "energy_above_hull_meV_per_atom": 42, "magnetic_order": "none"}, "notes_on_the_results": {"notes": ["The bands are r²SCAN's, corrected by a fit to HSE06's own levels at 35 k-points. Near the edges the fit misses a point that is left out of it by about 5 meV, on average.", "The bands have a gap of 0.28 eV, against a gap of 0.13 eV in r²SCAN with spin–orbit coupling. HSE06 was made self-consistent on a thin k-mesh, which can widen a narrow gap by about 0.05 eV.", "The sums count the calculated bands' states within 1.2 eV of the band edges, with BoltzTraP2's limit on the Fermi function's argument (fd._FD_XMAX) set to 60. For the second set, our script finds the mean squared velocity at each energy in bins of 0.005 meV, on up to eight randomly shifted k-meshes.", "BoltzTraP2 interpolated the bands from 2,259 k-points that symmetry leaves distinct, and misses further points near the edges by about 1 meV. The crystal's lattice planes lie up to 12.2 Å apart, so each k-point near a band edge was put on a line of 16 across the zone, at right angles to those planes. As a check, the sums were repeated with lines of half as many, and with a Fourier series that is smoother from one line to the next, and on a coarser mesh of the interpolated bands, each time with other random shifts. That changes the given tables of Seebeck coefficients and conductivities by 5% or less, with a coefficient's size taken as at least 86 μV/K and at most 500. Any that it changes by over 5%, or doesn't give, is null, as is an axis's coefficient wherever its conductivity is. So is any mass or power factor that rests on one, or itself changes by over 10%, or whose best doping isn't settled.", "The undoped crystal's own electrons and holes change the coefficient by 10 μV/K or more up to 10¹⁸ per cm³ at 300 K, up to 10¹⁹ at 600 K and up to 10²⁰ at 900 K, and the second set's often at heavier doping and lower temperature too. Those values, of which some even have their sign reversed, hang on the gap, and on giving electrons and holes the same relaxation time.", "The remaining notes are on the crystal's structure and ground state.", "The ground state's band edges weren't searched for again with spin–orbit coupling, so its gap with that may be too wide."]}, "run_times": {"this_property": ["r²SCAN single point (20 atoms, 18 k-points): 24 s on 4 vCPUs (AMD EPYC).", "r²SCAN single point (20 atoms, 56 k-points): 14 s on 16 vCPUs (AMD EPYC).", "r²SCAN single point with band energies, 4 runs (20 atoms, 40 k-points): from 20 s (bands at 26 k-points) to 32 s (bands at 86 k-points) on 16 vCPUs (AMD EPYC), summing to 97 s.", "r²SCAN+SOC single point with band energies, 50 runs (20 atoms, 36 k-points): from 35 s (bands at 4 k-points) to 5.8 min (bands at 50 k-points) on 16 vCPUs, summing to 2.2 h.", "Gaussian-process model of a hybrid's correction to the bands, 3 runs: 4 s each on 4 vCPUs (AMD EPYC), summing to 12 s.", "HSE06+SOC single point with band energies, 5 runs (20 atoms, 8 k-points, bands at 6 k-points, light settings): 12 to 16 min each on 8 vCPUs (AMD EPYC), summing to 69 min.", "BoltzTraP2, band interpolation and Boltzmann transport, 4 runs (20 atoms, 16 bands): from 31 s (1,139 irreducible k-points) to 58 s (2,259 irreducible k-points) on 4 vCPUs, summing to 3.1 min.", "Together these used 44 vCPU-hours."]}}